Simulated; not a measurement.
{"formula": "YCuAs2", "space_group": "P4/nmm", "property": "Seebeck coefficient against doping and temperature", "of": {"carriers": "electrons"}, "method": {"name": "Boltzmann equation at a constant relaxation time, on r²SCAN's bands with spin–orbit coupling", "program": "The DFT code and BoltzTraP2 26.3.1", "known_error": "In our tests on six undoped semimetals at 300 K, it had the wrong sign in four, and missed the measured coefficients by 9 to 177 μV/K. In later tests with the DFT code on ScAs and WSi₂, whose bands overlap by over 1 eV, it had the right signs, and missed their small coefficients by up to 7 μV/K. Our only test on a doped crystal whose bands overlap by over 0.1 eV in r²SCAN was Cu₃SbSe₄, which is really a semiconductor, and there it missed measured coefficients by up to 340 μV/K."}, "notes": ["Each mass is that of one parabolic band with as many electrons and the same conductivity or Seebeck coefficient. Those are of the electrons alone, and count the undoped crystal's own among them. The Seebeck mass is null where no such band was found.", "While one sign of carrier conducts, the coefficient depends on how the relaxation time changes with energy, and not on its length. The second set of values has scattering in proportion to the density of states, which in doped crystals missed measurements by more, nearly always falling short, and sometimes had the wrong sign. Among undoped semimetals it had the measured sign in CoSi, NbP, NbAs, TaAs and ScAs, but on r²SCAN's bands not in Fe₂VAl.", "Doping only moves the Fermi level in the static crystal's bands, which is crude at 10²¹ per cm³. Phonon drag and polarons are left out, and whether the crystal can be so doped or so heated isn't calculated."], "caution": "Some of these results are doubtful; see the notes after them.", "structure": {"origin_choice": 2, "cell": {"a": 3.884, "c": 9.925}, "sites": [["Y", "2c", 0.25, 0.25, 0.2643], ["Cu", "2a", 0.75, 0.25, 0], ["As", "2b", 0.75, 0.25, 0.5], ["As", "2c", 0.25, 0.25, 0.8429]], "relaxed_in": "r²SCAN", "starting_structure": "a measured one from the Crystallography Open Database"}, "values": {"seebeck_coefficient_microvolt_per_K": null}, "ground_state": {"method": "r²SCAN", "program": "dft", "energy_above_hull_meV_per_atom": 0, "magnetic_order": "none"}, "notes_on_the_results": {"notes": ["The interpolation misses further points by about 29 meV, which is more than our check allows. So the figures are only a guide, and aren't counted as this crystal's values.", "The undoped crystal's own electrons and holes change the coefficient by 10 μV/K or more up to 10²¹ per cm³ at 300 K, up to 10²¹ at 600 K and up to 10²¹ at 900 K, and the second set's often at heavier doping and lower temperature too. Those values hang on the overlap, and on giving electrons and holes the same relaxation time. r²SCAN can close a real gap.", "The bands have an overlap of 1.10 eV, against an overlap of 1.00 eV without spin–orbit coupling. A narrow gap or an overlap can change much with the method, and these results with it.", "Within 0.3 eV of their bottom, the conduction bands have minima at a point near k = (0.47, 0, 0) (4 valleys), at a point near k = (0.24, 0.16, 0.5) (8 valleys, 0.21 eV higher), at a point near k = (0.29, 0.11, 0.47) (8 valleys, 0.22 eV higher), at a point near k = (0.21, 0.2, 0.03) (4 valleys, 0.25 eV higher) and further off at other points. Here k is in the reciprocal axes of the conventional cell. Valleys with a barrier of under 15 meV between them count as one.", "BoltzTraP2 interpolated the bands from 683 k-points that symmetry leaves distinct, and misses further points in and around the overlap by about 29 meV.", "If the real crystal has a gap, even HSE06 may leave it too narrow or closed, since the structure was relaxed without one, which can move the bonds that set it.", "The undoped values hang on the overlap, and the coefficient above all on the assumption that electrons and holes have the same relaxation time.", "The values without an axis are for grains of all orientations side by side. It can conduct under 5% as well along c as it does at best, so the coefficient there is of little use, and a few carriers of the other sign can set it.", "The highest power factor is sought among the dopings of 10¹⁷ to 10²¹ per cm³ that give the coefficient the carriers' own sign, and leave the Fermi level within 0.5 eV of the overlap. At 300, 600 and 900 K it is still rising at one of those limits. At 300, 600 and 900 K its coefficient is under 100 μV/K in size, so the carriers' own conduction of heat would leave a poor thermoelectric."]}, "run_times": {"this_property": ["r²SCAN+SOC single point with band energies, 4 runs (8 atoms, 384 k-points): from 19 s (bands at 40 k-points) to 48 s (bands at 255 k-points) on 16 vCPUs (AMD EPYC), summing to 2.4 min.", "BoltzTraP2, band interpolation and Boltzmann transport (8 atoms, 10 bands, 683 irreducible k-points): 21 s on 4 vCPUs (AMD EPYC).", "BoltzTraP2, band interpolation and search for valleys (8 atoms, 10 bands, 683 irreducible k-points): 17 s on 4 vCPUs (AMD EPYC).", "Together these used 41 vCPU-minutes."]}}